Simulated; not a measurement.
{"formula": "La2O3", "space_group": "Ia-3", "property": "a dopant's or impurity's charge states, levels and formation energy", "of": {"defect": "H on O's site"}, "series": ["Guests on O's site in La2O3 (Ia-3)", "H on O's site in different crystals"], "results": {"r²SCAN": {"method": {"name": "r²SCAN supercell at one k-point, searched from several starting structures in PBEsol, corrected for its size, and set against HSE06's band edges, with the energies of the states that are stable or nearly so from a larger supercell of 160 atoms", "program": "VASP 6.6.1 for the supercells and the alignment of the band edges, and our DFT code for the host's permittivities, gap in HSE06 and competing phases, with our own scripts for the search, the relaxations and the size correction", "known_error": "As it's run here, 16 levels of single donors were 0.12 eV from measured ones on average, or 39% of their mean depth. It gave no value for 4 more, which may be the harder ones. The tests of the method as it's run here weren't blind: the calculation, and our rules for which values count, were refined after results on those cases had been seen, though nothing was fitted to them. With earlier builds and no larger supercell, a blind test missed our pass mark on 20 donors, whose depths were 0.15 eV from measured ones on average (75% of the mean depth). Formation energies were checked only for 8 interstitial 3d metals in Si, and were 0.43 eV (16%) from measured ones on average, and mostly too low.", "formation_energies": "They are VASP's, all lowered by 0.11 eV, which is our DFT code's difference from it on single points at a charge of +1, each with its own elements. That is because VASP's PAW files here are lighter."}, "values": {"host_band_gap_in_HSE06_eV": 4.92, "stable_charges": [1, 0], "further_charges_may_be_stable": true, "transition_levels": [{"charges": "+1/0", "above_valence_band_eV": null, "below_conduction_band_eV": null}], "formation_energy_with_fermi_level_at_valence_band_top_eV": {"+1": -3.78, "0": null}, "formation_energy_with_fermi_level_in_mid_gap_eV": -1.32, "growth_for_these_energies": {"favours_the_defect": "most", "chemical_potentials_from_elements_at_0_K_eV": {"H": -1.09, "O": -6.12}, "in_equilibrium_with": ["elemental La", "solid LaH₂ from the Materials Project"]}, "unpaired_electrons": {"+1": 0, "0": 1}}, "bader_charges": {"method": "Bader's partition of r²SCAN's density in our DFT code, on VASP's structures and spins, in units of e. They are usually much smaller than formal charges.", "by_the_cell's_charge": {"+1": {"guest": -0.7, "atom_that_it_replaces": -1.4, "nearest_neighbours": [{"element": "La", "count": 4, "mean_charge": 2.07, "in_the_perfect_crystal": 2.1}, {"element": "O", "count": 1, "mean_charge": -1.4, "in_the_perfect_crystal": -1.4}]}, "−1": {"guest": -0.73, "atom_that_it_replaces": -1.4, "nearest_neighbours": [{"element": "La", "count": 4, "mean_charge": 1.9, "in_the_perfect_crystal": 2.1}, {"element": "O", "count": 1, "mean_charge": -1.41, "in_the_perfect_crystal": -1.4}]}}}, "second_code": {"method": "Our DFT code repeated the stable states in r²SCAN as single points on VASP's structures and spins, with its own PAW files and its own energies of the elements. It then searched each for a lower electronic state, with the spin free and the atoms held. The structures, the band edges, any change in a larger supercell and any hydrogen-like estimate are taken from the first calculation, so those aren't checked. For a localised carrier only the closed shell at its structure was repeated, since its energy is taken from that.", "formation_energy_from_the_elements_in_mid_gap": {"VASP_eV": 3.82, "dft_eV": 3.7, "difference_as_percent": -3.0}, "search_by_charge": {"+1": "It found no state more than 0.05 eV lower.", "−1": "It found no state more than 0.05 eV lower."}}}, "HSE06": {"method": {"name": "HSE06 supercell at one k-point, with the atoms relaxed from where r²SCAN left them after a search in PBEsol, and corrected for its size, with r²SCAN's changes of energy in a larger supercell of 160 atoms", "program": "Our DFT code, after the semilocal runs in VASP 6.6.1, with our own scripts for the search, the relaxations and the size correction", "known_error": "As it's run here, 19 levels of single donors were 0.10 eV from measured ones on average, or 32% of their mean depth. It gave no value for 1 more, which may be the harder ones. The tests of the method as it's run here weren't blind: the calculation, and our rules for which values count, were refined after results on those cases had been seen, though nothing was fitted to them. With an earlier build of VASP, no larger supercell and the atoms held, a blind test missed our pass mark on 20 donors, whose depths were 0.13 eV from measured ones on average (59% of the mean depth)."}, "values": {"host_band_gap_eV": 4.94, "stable_charges": null, "transition_levels": [{"charges": "+1/0", "above_valence_band_eV": null, "below_conduction_band_eV": null}, {"charges": "0/-1", "above_valence_band_eV": null, "below_conduction_band_eV": null}]}}, "DD-RSH-CAM": {"method": {"name": "DD-RSH-CAM supercell at one k-point, with the atoms relaxed from where r²SCAN left them after a search in PBEsol, and corrected for its size, with r²SCAN's changes of energy in a larger supercell of 160 atoms", "program": "Our DFT code, after the semilocal runs in VASP 6.6.1, with our own scripts for the search, the relaxations and the size correction", "known_error": "As it's run here, 20 levels of single donors were 0.15 eV from measured ones on average, or 50% of their mean depth, and mostly too deep. The tests of the method as it's run here weren't blind: the calculation, and our rules for which values count, were refined after results on those cases had been seen, though nothing was fitted to them. With an earlier build of VASP, no larger supercell and the atoms held, a blind test missed our pass mark on 17 donors, whose depths were 0.19 eV from measured ones on average (79% of the mean depth)."}, "values": {"host_band_gap_eV": 6.22, "stable_charges": null, "transition_levels": [{"charges": "+1/0", "above_valence_band_eV": null, "below_conduction_band_eV": null}, {"charges": "0/-1", "above_valence_band_eV": null, "below_conduction_band_eV": null}]}}}, "formation_energy_from_the_elements_in_mid_gap": {"about": "The guest comes from its element at 0 K, and any atom that it replaces returns to its own, so no compound limits their chemical potentials. The Fermi level is in the middle of HSE06's gap, and each method has its own lowest charge there. The elements have r²SCAN's structures and magnetic orders in each method, but for weak moments and moves worth under 0.05 eV, and any change that r²SCAN found in a larger supercell is added in each. Unless it's noted otherwise, the r²SCAN and rev-vdW-DF2 values are VASP's, shifted by our DFT code's difference from it on single points in r²SCAN. The HSE06 value comes from the same code and supercells as its levels, with no dispersion forces. The rev-vdW-DF2 value comes from single points in VASP on r²SCAN's structures and spins, at each charge within 0.5 eV of the lowest in r²SCAN. HSE06's and rev-vdW-DF2's formation energies haven't been checked against measurements.", "r²SCAN": {"program": "VASP, shifted towards our DFT code", "charge": 1, "energy_eV": 3.7}, "HSE06": {"program": "our DFT code", "charge": 1, "energy_eV": 3.44}, "rev-vdW-DF2": {"program": "VASP, shifted towards our DFT code", "charge": 1, "energy_eV": 3.85}}, "explaining_quantities": {"about": "These are for the first supercell, and the charges that came out stable, except those whose energy is only an estimate. Each functional relaxes from the last one's structure, and stops once it's predicted to gain under 8 meV more (16 in r²SCAN, after its first step), so distances may be a few hundredths of an Å off its own minimum, or still the last one's. One k-point can split bonds that should be equal, by as much as 6% for a soft centre in a narrow gap, and so a splitting of that size doesn't show a real distortion. A guest's move off its site may be false too. Orbitals are Kohn–Sham ones at the supercell's one k-point, which misses the band edges, and count from that functional's own valence-band top with no correction for the cell's charge, so they aren't transition levels. The nearest atoms needn't all be bonded.", "host_band_edges_on_r²SCAN's_structure_with_the_mean_potentials_aligned": {"r²SCAN": {"valence_band_top_eV": 0.0, "conduction_band_bottom_eV": 3.9}, "HSE06": {"valence_band_top_eV": -0.68, "conduction_band_bottom_eV": 4.25}}, "host_static_permittivity_in_r²SCAN_principal_values": [17.3, 17.3, 17.3], "r²SCAN": {"moments_and_shares": "within VASP's atomic spheres", "nearest_atoms_of_the_replaced_atom_Å": {"La": [2.42, 2.42, 2.45, 2.5]}, "by_charge": {"+1": {"nearest_atoms_Å": {"La": [2.5, 2.5, 2.57, 2.64], "O": [3.02, 3.05, 3.07, 3.1]}, "guest_off_its_site_Å": 0.06, "largest_move_of_a_host_atom_Å": 0.11, "the_cell's_moment_μB": 0, "highest_filled_orbital": {"eV": -0.11, "percent_on_the_guest": 0}, "lowest_empty_orbital": {"eV": 4.03, "percent_on_the_guest": 0}}, "0": {"is_settled": false, "nearest_atoms_Å": {"La": [2.44, 2.51, 2.58, 2.58], "O": [2.95, 3.01, 3.02]}, "guest_off_its_site_Å": 0.12, "largest_move_of_a_host_atom_Å": 0.12, "percent_of_the_trapped_carrier_on_the_guest": 0}, "-1": {"is_settled": false, "nearest_atoms_Å": {"La": [2.44, 2.45, 2.56, 2.78], "O": [2.97, 3.04]}, "guest_off_its_site_Å": 0.19, "largest_move_of_a_host_atom_Å": 0.21, "the_cell's_moment_μB": 2, "moment_on_the_guest_μB": 0.0, "highest_filled_orbital": {"eV": 3.46, "percent_on_the_guest": 0}, "lowest_empty_orbital": {"eV": 4.08, "percent_on_the_guest": 0}}}}, "HSE06": {"moments_and_shares": "Hirshfeld's and Voronoi's, in our DFT code", "nearest_atoms_of_the_replaced_atom_Å": {"La": [2.42, 2.43, 2.45, 2.5]}, "by_charge": {"+1": {"is_settled": false, "nearest_atoms_Å": {"La": [2.53, 2.53, 2.59, 2.64], "O": [3.01, 3.04, 3.05, 3.08]}, "guest_off_its_site_Å": 0.05, "largest_move_of_a_host_atom_Å": 0.13, "the_cell's_moment_μB": 0, "highest_filled_orbital": {"eV": -0.11, "percent_on_the_guest": 1}, "lowest_empty_orbital": {"eV": 5.08, "percent_on_the_guest": 11}}, "0": {"is_settled": false, "nearest_atoms_Å": {"La": [2.43, 2.52, 2.57, 2.6], "O": [2.94, 3.0, 3.01]}, "guest_off_its_site_Å": 0.14, "largest_move_of_a_host_atom_Å": 0.13, "the_cell's_moment_μB": 1, "moment_on_the_guest_μB": 0.02, "highest_filled_orbital": {"eV": 3.85, "percent_on_the_guest": 10}, "lowest_empty_orbital": {"eV": 5.16, "percent_on_the_guest": 5}}, "-1": {"is_settled": false, "nearest_atoms_Å": {"La": [2.47, 2.49, 2.58, 2.76], "O": [2.97, 3.04, 3.05]}, "guest_off_its_site_Å": 0.16, "largest_move_of_a_host_atom_Å": 0.22, "the_cell's_moment_μB": 2, "moment_on_the_guest_μB": 0.02, "highest_filled_orbital": {"eV": 3.95, "percent_on_the_guest": 8}, "lowest_empty_orbital": {"eV": 5.12, "percent_on_the_guest": 8}}}}, "DD-RSH-CAM": {"moments_and_shares": "Hirshfeld's and Voronoi's, in our DFT code", "nearest_atoms_of_the_replaced_atom_Å": {"La": [2.41, 2.43, 2.45, 2.49]}, "by_charge": {"+1": {"is_settled": false, "nearest_atoms_Å": {"La": [2.53, 2.54, 2.61, 2.65], "O": [3.01, 3.04, 3.06, 3.09]}, "guest_off_its_site_Å": 0.07, "largest_move_of_a_host_atom_Å": 0.14, "the_cell's_moment_μB": 0, "highest_filled_orbital": {"eV": -0.04, "percent_on_the_guest": 35}, "lowest_empty_orbital": {"eV": 6.38, "percent_on_the_guest": 11}}, "0": {"is_settled": false, "nearest_atoms_Å": {"La": [2.44, 2.55, 2.59, 2.63], "O": [2.93, 3.0, 3.01]}, "guest_off_its_site_Å": 0.15, "largest_move_of_a_host_atom_Å": 0.15, "the_cell's_moment_μB": 1, "moment_on_the_guest_μB": 0.02, "highest_filled_orbital": {"eV": 4.35, "percent_on_the_guest": 10}, "lowest_empty_orbital": {"eV": 6.46, "percent_on_the_guest": 5}}, "-1": {"is_settled": false, "nearest_atoms_Å": {"La": [2.47, 2.49, 2.59, 2.8], "O": [2.97, 3.03, 3.06]}, "guest_off_its_site_Å": 0.19, "largest_move_of_a_host_atom_Å": 0.24, "the_cell's_moment_μB": 2, "moment_on_the_guest_μB": 0.03, "highest_filled_orbital": {"eV": 4.45, "percent_on_the_guest": 9}, "lowest_empty_orbital": {"eV": 6.4, "percent_on_the_guest": 8}}}}}, "structure": {"host": {"relaxed_in": "r²SCAN", "relaxed_by": "our DFT code", "cell": {"a": 11.379}, "sites": [["La", "8a", 0, 0, 0], ["La", "24d", 0.2789, 0, 0.25], ["O", "48e", 0.102, 0.1393, 0.6285]], "starting_structure": "a calculated one from the Materials Project"}, "defect_in_r²SCAN": {"supercell_vectors_Å": [[0.0, 0.0, -11.379], [0.0, 11.379, 0.0], [11.379, 0.0, 0.0]], "the_16_nearest_atoms_from_the_guest_by_charge_Å": {"+1": [["La", 1.78, 0.9, -1.5], ["La", -1.19, 1.25, 1.8], ["La", -1.18, -1.72, -1.51], ["La", 1.42, -1.69, 1.44], ["O", 0.33, -0.48, -2.96], ["O", 0.44, -0.17, 3.01], ["O", 3.03, -0.46, 0.13], ["O", 0.45, -3.06, -0.27], ["O", -2.27, 2.43, 0.03], ["O", 0.46, 2.58, -2.59], ["O", -2.6, -0.47, 2.66], ["O", -2.72, -0.21, -2.59], ["O", -2.6, -2.79, 0.13], ["O", 0.3, 2.89, 2.67], ["O", 2.96, 2.59, -0.29], ["O", 0.04, -3.23, 2.79]], "0, not settled": [["La", 1.67, 0.9, -1.53], ["La", -1.36, 1.19, 1.74], ["La", 1.3, -1.71, 1.44], ["La", -1.35, -1.66, -1.45], ["O", 2.91, -0.48, 0.12], ["O", 0.21, -0.46, -2.96], ["O", 0.31, -0.19, 3.0], ["O", 0.32, -3.06, -0.26], ["O", -2.37, 2.51, 0.03], ["O", 0.35, 2.58, -2.61], ["O", 2.86, 2.58, -0.3], ["O", -2.73, -0.51, 2.74], ["O", 0.19, 2.89, 2.65], ["O", -2.86, -0.21, -2.69], ["O", -2.73, -2.91, 0.13], ["O", -0.08, -3.25, 2.8]], "-1, not settled": [["La", -1.02, -1.57, -1.56], ["La", -0.99, 1.45, 1.71], ["La", 1.55, -1.5, 1.38], ["La", 1.96, 1.17, -1.59], ["O", 0.59, -2.89, -0.32], ["O", 0.59, -0.01, 2.98], ["O", 0.48, -0.32, -3.01], ["O", 3.18, -0.32, 0.08], ["O", -2.22, 2.58, 0.01], ["O", -2.46, -0.33, 2.63], ["O", -2.46, -2.66, 0.07], ["O", -2.58, -0.08, -2.64], ["O", 0.52, 2.73, -2.68], ["O", 0.18, -3.07, 2.75], ["O", 0.45, 3.09, 2.73], ["O", 3.2, 2.74, -0.29]]}}}, "notes": {"on all the methods": ["Charges from +1 to −1 were calculated, in a supercell of 80 atoms whose images lie 11.4 Å apart. There, at one mean-value k-point, away from Γ, VASP relaxed 34 defect structures with PBEsol, and then, with r²SCAN, the best at each charge that the defect held. A relaxation stops, often at its first step in the second functional, once it is predicted to gain under 4 meV more in the first or 8 meV in the second (16 after its first step), and that gain is counted. One that runs out of steps may have up to 50 meV left. The size correction (after Kumagai and Oba) uses a static permittivity of 17.3. Of the structures in PBEsol, 16 began from random distortions, at charges of +1 and 0. Where PBEsol left other forms near the best there, the lowest few were relaxed in r²SCAN too. Last, two in PBEsol began from the best structure of a nearby charge. That stage found no clearly lower state that is counted. Afterwards the best structure was relaxed again in r²SCAN with another net moment: 2 μB at −1. Such starting structures were picked by the spins that a hybrid or a second code had found in a first pass, by close d orbitals, or by the next charge's new spin. That gave a lower state, in the first supercell by 1.00 eV at −1 (from 0 to 2 μB).", "Only the nearest neighbours are listed, so longer bonds may be left out.", "Every value leaves out spin–orbit coupling, which in r²SCAN hardly changes the host's gap.", "The host was relaxed with its symmetry kept. On a coarser k-mesh that both codes took, VASP's gap with the supercell's PAW files differs from our DFT code's in HSE06 by +0.018 eV (+0.4%), and in DD-RSH-CAM by −0.001 eV (+0.0%).", "DD-RSH-CAM's share of exact exchange comes from the electronic permittivity in r²SCAN, and wasn't made self-consistent. Fitted to the screening in the random-phase approximation on r²SCAN's bands, its inverse range is 1.35 Å⁻¹.", "The search can still miss a lower structure. In 91 settled defects of a random sample, twelve further random starting structures at each charge that they held lowered the least energy at some Fermi level by over 0.1 eV in 11, in r²SCAN's first supercell. The median of those falls was 0.4 eV (17% of the gap), and the largest 1.9 eV. Counting unstable charges too, 27 of 424 states fell by over 0.1 eV. This record's values include no such further random structures.", "To scale any error here, 0.1 eV is 2% of this crystal's gap in HSE06. The tests and other runs of ours that the methods' notes cite mostly used earlier builds of the programs."], "on r²SCAN": ["Aligned by the mean electrostatic potential, HSE06's valence-band top lies 0.67 eV below r²SCAN's, and its conduction-band bottom 0.35 eV above r²SCAN's, whose gap is 3.90 eV with the supercell's settings. Unless it is said below, a deep level stays put while those edges move, so its depth changes by that edge's shift.", "With r²SCAN, VASP also relaxed the states that are stable or nearly so in a larger supercell, of 160 atoms whose images lie 16.1 Å apart, and corrected them likewise. That changed their energies by +0.01 eV at +1, +0.01 eV at 0, −0.04 eV at 0 with the electron trapped and +0.03 eV at −1. The results include those changes, while the structures and the relaxation that follows a capture are the first cell's. Any other charge takes the change of the nearest one that was repeated without a trapped carrier. Counting from the valence-band top, the first cell alone gave (+1/0) at 4.28 eV; (0/−1) unsettled at 4.59 eV. Not all of that is settled.", "At a charge of +1, it has 4 La at 2.50 to 2.64 Å and 1 O at 3.02 Å, where O had 4 La at 2.42 to 2.50 Å and 1 O at 3.09 Å. At a charge of −1, with two unpaired electrons and 61% of the atoms' spin on five La, it has 4 La at 2.44 to 2.78 Å and 1 O at 2.97 Å, where O had 4 La at 2.42 to 2.50 Å and 1 O at 3.09 Å. At a charge of 0 the defect has the localised electron. It is shared by two La, which close from 4.45 to 4.28 Å and hold 27% and 19% of its orbital.", "The following capture's numbers are only for information, and aren't settled, since the energy of one of its two charges isn't. At a charge of 0 the defect can capture a hole from the valence-band top, which frees 4.23 eV. The atoms then move, by 2.7 amu^½ Å in mass-weighted distance, and give 0.87 eV to phonons, so the emission peaks at 3.35 eV. Of that relaxation, 0.31 eV is the correction for the cell's size, mostly for the ions' polarisation beyond it. The motion and its forces are only those within the cell. By the forces that set off that motion, the phonons' mean energy is 50 meV, and so the Huang–Rhys factor is 17. That makes the band 0.49 eV wide at half its height in the cold, and 0.57 eV at 300 K. The two states' parabolas cross 3.2 eV up, which is the classical barrier to capture without light. Any error in HSE06's gap passes into these energies.", "Much of the conduction-band bottom lies on La, whose 4f levels r²SCAN misplaces, so the defect's levels are less sure than usual. The search stops at a charge of −1, though the defect may have room for more electrons. So a level may be missing, and the formation energy too high where the Fermi level is high.", "At a charge of 0 the electron settles on La, whose empty 4f levels r²SCAN puts too low, so that charge's energy and levels aren't settled. The energy at a charge of −1 turns on whether one of its orbitals shifts with a band edge from r²SCAN to HSE06, so neither that nor its levels are settled. Whether a charge more negative than 0 is stable isn't known, since that turns on an energy that this method can't give.", "These numbers aren't settled, and are only for information. With the Fermi level at the valence-band top, the formation energy came out at 0.45 eV at a charge of 0 and 5.11 eV at −1. A localised carrier's energy is from an orbital of the distorted cell without it, and moves with its band edge from r²SCAN to HSE06. Counted from the valence-band top, the runs put the level (+1/0) at 4.23 eV and the level (0/−1) at 4.67 eV.", "H₂ and O₂ are taken as no richer than at 1000 K and 1 bar, and all else is at 0 K. With the Fermi level less than 3.78 eV above the valence-band top its energy is below zero, so it would form until it had pushed the Fermi level back.", "HSE06 often makes so wide a gap too narrow, by a few tenths of an eV or, in the widest, by over 2 eV, so levels may lie further from one edge or both than is given, and one just inside the true gap may be missed. The edges' error also passes into the formation energies of charged states, and of those with a shallow or localised carrier.", "The chemical potentials rest on energies at 0 K in r²SCAN, by our DFT code, of the elements, the host and any competing phases, each relaxed within its symmetry and searched for lower magnetic states in small cells. Those phases were picked from lists of known and predicted crystals by earlier calculations and learned potentials' estimates, so one may have been missed. Unmeasured cells that seem to be only the host with a little of the guest weren't counted.", "Between the charges +1 and −1 this H's Bader charge changes by only 0.03 e, so the carriers that make that difference probably lie mostly on the host's atoms."], "on HSE06": ["Our DFT code then relaxed the perfect cell and five of the defect's structures in HSE06, on the same lattice. The perfect cell's atoms moved by up to 0.01 Å, which gained 0.01 eV, and the defect's structures were given the same moves beforehand. The valence-band top and the gap of 4.94 eV are HSE06's by our DFT code for the crystal's own cell, whose atoms were relaxed likewise, but on a k-mesh and with its symmetry kept. That widened the gap by 0.02 eV.", "The study in r²SCAN has these doubts. At a charge of 0 the electron settles on La, whose empty 4f levels r²SCAN puts too low, so that charge's energy and levels aren't settled. The energy at a charge of −1 turns on whether one of its orbitals shifts with a band edge from r²SCAN to HSE06, so neither that nor its levels are settled. Whether a charge more negative than 0 is stable isn't known, since that turns on an energy that this method can't give. The hybrid started only from its structures, so a level beside a charge of 0 isn't settled here either.", "At each structure's end our DFT code searched for a lower electronic state, with the net spin free. The atoms were held in that search, so it can miss a state that is lower only once they have moved. For the states that count it found none more than 0.03 eV lower.", "With r²SCAN, VASP also relaxed the states that are stable or nearly so in a larger supercell, of 160 atoms whose images lie 16.1 Å apart, and corrected them likewise. That changed their energies by +0.01 eV at +1, −0.04 eV at 0 and +0.03 eV at −1. HSE06 wasn't run in that cell, and its energies at those charges are given the same changes. Any other charge takes the change of the nearest one that was repeated without a trapped carrier. Where its own electron is spread and not trapped, that state takes the change of the one without it.", "As the Fermi level rises through the gap, the defect's charge seems to go from +1 to 0, then −1. (+1/0) isn't settled, and came out 4.37 eV above the valence-band top and 0.57 eV below the conduction-band bottom. (0/−1) isn't settled, and came out 4.71 eV above the valence-band top and 0.23 eV below the conduction-band bottom.", "Counting from the valence-band top, the study from r²SCAN's energies, in HSE06's gap of 4.92 eV on r²SCAN's structure, has (+1/0) at 4.23 eV; (0/−1) unsettled at 4.67 eV. That study's energy at a charge of 0 isn't plain r²SCAN's, whose self-interaction tends to spread a carrier. The trapped electron's energy is taken from its orbital, as calculated in the same structure without that carrier. Not all of that study's levels are settled.", "At a charge of +1, it has 4 La at 2.53 to 2.64 Å and 4 O at 3.01 to 3.08 Å, where O had 4 La at 2.42 to 2.50 Å and 4 O at 3.09 Å. At a charge of 0, with one unpaired electron and 75% of the atoms' spin on four La, it has 4 La at 2.43 to 2.60 Å and 1 O at 2.94 Å, where O had 4 La at 2.42 to 2.50 Å and 1 O at 3.10 Å. At a charge of −1, with two unpaired electrons and 76% of the atoms' spin on seven La, it has 4 La at 2.47 to 2.76 Å and 1 O at 2.97 Å, where O had 4 La at 2.42 to 2.50 Å and 1 O at 3.09 Å.", "The defect's own relaxation in HSE06 gained 0.02 eV at +1, 0.02 eV at 0 and 0.02 eV at −1. With self-interaction taken out, the study in r²SCAN traps an electron 0.70 eV from the conduction-band bottom, at a charge of 0. Methods can differ by half an eV or more on such a carrier, even on one structure.", "The following capture's numbers are only for information, and aren't settled, since its level isn't. At a charge of 0 the defect can capture a hole from the valence-band top, which frees 4.37 eV. The atoms then move, by 2.9 amu^½ Å in mass-weighted distance, and give 0.96 eV to phonons, so the emission peaks at 3.41 eV. Of that relaxation, 0.32 eV is the correction for the cell's size, mostly for the ions' polarisation beyond it. The motion and its forces are only those within the cell. By the forces that set off that motion, the phonons' mean energy is 52 meV, and so the Huang–Rhys factor is 18. That makes the band 0.53 eV wide at half its height in the cold, and 0.60 eV at 300 K. The two states' parabolas cross 3.0 eV up, which is the classical barrier to capture without light. Any error in HSE06's gap passes into these energies.", "Much of the conduction-band bottom lies on La, whose 4f levels r²SCAN misplaces, so the defect's levels are less sure than usual. The search stops at a charge of −1, though the defect may have room for more electrons. So a level may be missing where the Fermi level is high.", "HSE06 often makes so wide a gap too narrow, by a few tenths of an eV or, in the widest, by over 2 eV, so levels may lie further from one edge or both than is given, and one just inside the true gap may be missed."], "on DD-RSH-CAM": ["Our DFT code then relaxed the perfect cell and five of the defect's structures in DD-RSH-CAM, on the same lattice. The perfect cell's atoms moved by up to 0.01 Å, which gained 0.02 eV, and the defect's structures were given the same moves beforehand. The valence-band top and the gap of 6.22 eV are DD-RSH-CAM's by our DFT code for the crystal's own cell, whose atoms were relaxed likewise, but on a k-mesh and with its symmetry kept. That widened the gap by 0.03 eV. DD-RSH-CAM's share of exact exchange falls from 100% at short range to 25% at long range, which is the inverse of the crystal's electronic permittivity, and is half way between at 0.4 Å.", "The study in r²SCAN has these doubts. At a charge of 0 the electron settles on La, whose empty 4f levels r²SCAN puts too low, so that charge's energy and levels aren't settled. The energy at a charge of −1 turns on whether one of its orbitals shifts with a band edge from r²SCAN to HSE06, so neither that nor its levels are settled. Whether a charge more negative than 0 is stable isn't known, since that turns on an energy that this method can't give. The hybrid started only from its structures, so a level beside a charge of 0 isn't settled here either.", "At each structure's end our DFT code searched for a lower electronic state, with the net spin free. The atoms were held in that search, so it can miss a state that is lower only once they have moved. For the states that count it found none more than 0.03 eV lower.", "With r²SCAN, VASP also relaxed the states that are stable or nearly so in a larger supercell, of 160 atoms whose images lie 16.1 Å apart, and corrected them likewise. That changed their energies by +0.01 eV at +1, −0.04 eV at 0 and +0.03 eV at −1. DD-RSH-CAM wasn't run in that cell, and its energies at those charges are given the same changes. Any other charge takes the change of the nearest one that was repeated without a trapped carrier. Where its own electron is spread and not trapped, that state takes the change of the one without it.", "As the Fermi level rises through the gap, the defect's charge seems to go from +1 to 0, then −1. (+1/0) isn't settled, and came out 5.27 eV above the valence-band top and 0.95 eV below the conduction-band bottom. (0/−1) isn't settled, and came out 5.61 eV above the valence-band top and 0.61 eV below the conduction-band bottom.", "Counting from the valence-band top, the study from r²SCAN's energies, in HSE06's gap of 4.9 eV, has (+1/0) at 4.23 eV; (0/−1) unsettled at 4.67 eV. That puts (+1/0) 0.70 eV below HSE06's conduction-band bottom. That study's energy at a charge of 0 isn't plain r²SCAN's, whose self-interaction tends to spread a carrier. The trapped electron's energy is taken from its orbital, as calculated in the same structure without that carrier. Not all of that study's levels are settled.", "At a charge of +1, it has 4 La at 2.53 to 2.65 Å and 3 O at 3.01 to 3.06 Å, where O had 4 La at 2.41 to 2.49 Å and 3 O at 3.09 Å. At a charge of 0, with one unpaired electron and 74% of the atoms' spin on four La, it has 4 La at 2.44 to 2.63 Å and 1 O at 2.93 Å, where O had 4 La at 2.41 to 2.49 Å and 1 O at 3.09 Å. At a charge of −1, with two unpaired electrons and 76% of the atoms' spin on seven La, it has 4 La at 2.47 to 2.80 Å and 1 O at 2.97 Å, where O had 4 La at 2.41 to 2.49 Å and 1 O at 3.09 Å.", "The defect's own relaxation in DD-RSH-CAM gained 0.04 eV at +1, 0.02 eV at 0 and 0.04 eV at −1. With self-interaction taken out, the study in r²SCAN traps an electron 0.70 eV from the conduction-band bottom, at a charge of 0. Methods can differ by half an eV or more on such a carrier, even on one structure.", "The following capture's numbers are only for information, and aren't settled, since its level isn't. At a charge of 0 the defect can capture a hole from the valence-band top, which frees 5.27 eV. The atoms then move, by 2.9 amu^½ Å in mass-weighted distance, and give 1.01 eV to phonons, so the emission peaks at 4.25 eV. Of that relaxation, 0.33 eV is the correction for the cell's size, mostly for the ions' polarisation beyond it. The motion and its forces are only those within the cell. By the forces that set off that motion, the phonons' mean energy is 55 meV, and so the Huang–Rhys factor is 18. That makes the band 0.56 eV wide at half its height in the cold, and 0.63 eV at 300 K. The two states' parabolas cross 4.5 eV up, which is the classical barrier to capture without light. Any error in DD-RSH-CAM's gap passes into these energies.", "Much of the conduction-band bottom lies on La, whose 4f levels r²SCAN misplaces, so the defect's levels are less sure than usual. The search stops at a charge of −1, though the defect may have room for more electrons. So a level may be missing where the Fermi level is high.", "In our tests on oxides of Zn, Cd or main-group metals, DD-RSH-CAM's gap was usually wider than the measured one, in nine of them by 0.7 eV on average. So this gap may be too wide, and levels may lie nearer one edge or both than is given."]}, "run_times": ["HSE06 single point, with a search for lower states, in our DFT code (80 atoms): 20 s on one H100.", "HSE06 relaxation, with a search for lower states, in our DFT code, 6 runs (80 atoms): 1,466 to 7,675 s each on 8 vCPUs (AMD EPYC, Intel Xeon).", "HSE06 band edges of the host in our DFT code (40 atoms): 65 s on 16 vCPUs (Intel Xeon).", "HSE06 relaxation of the host's own cell in our DFT code (40 atoms): 213 s on 8 vCPUs (Intel Xeon).", "HSE06 band edges of the host in our DFT code (40 atoms): 107 s on 8 vCPUs (AMD EPYC).", "DD-RSH-CAM single point, with a search for lower states, in our DFT code, 2 runs (80 atoms): 327 to 868 s each on 8 vCPUs (AMD EPYC).", "DD-RSH-CAM relaxation, with a search for lower states, in our DFT code, 6 runs (80 atoms): 2,438 to 10,873 s each on 8 vCPUs (AMD EPYC, Intel Xeon).", "DD-RSH-CAM band edges of the host in our DFT code (40 atoms): 56 s on 16 vCPUs (AMD EPYC).", "DD-RSH-CAM relaxation of the host's own cell in our DFT code (40 atoms): 200 s on 8 vCPUs (AMD EPYC).", "DD-RSH-CAM band edges of the host in our DFT code (40 atoms): 292 s on 8 vCPUs (Intel Xeon).", "HSE06 single point, with a search for lower states, in our DFT code (80 atoms): 228 s on 8 vCPUs (Intel Xeon).", "HSE06 single point of a reference in our DFT code, 2 runs (2 atoms): 5 to 10 s each on 8 vCPUs (AMD EPYC).", "r²SCAN single point, with a search for lower states, in our DFT code, 4 runs (80 atoms): 114 to 161 s each on 8 vCPUs (AMD EPYC, Intel Xeon).", "r²SCAN single point of a reference in our DFT code, 2 runs (2 atoms): 4 to 9 s each on 8 vCPUs (AMD EPYC)."]}